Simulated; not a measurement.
{"formula": "Cr(NH3)F3", "space_group": "Aem2", "property": "band gap", "method": {"name": "HSE06, without phonons or spin–orbit coupling", "program": "dft", "known_error": "In our tests on 44 magnetic insulators of 3d metals, HSE06 missed the measured gap, mostly an edge of absorption, by 0.7 eV on average, and was usually too wide."}, "notes": ["Excitations within a partly filled d shell can absorb light far below this gap.", "Coordinates of k are in the reciprocal axes of the conventional cell.", "The remaining notes are on the crystal's structure and ground state.", "r²SCAN+U+rVV10 can choose the wrong magnetic order, or give one to a crystal that really has none."], "structure": {"cell": {"a": 5.37, "b": 5.388, "c": 9.885}, "sites": [["Cr", "4c", 0.2482, 0.25, 0], ["N", "4c", 0.3057, 0.25, 0.2042], ["H", "4c", 0.4894, 0.25, 0.2318], ["H", "8d", 0.2249, 0.0975, 0.2472], ["F", "4a", 0, 0, 0.0255], ["F", "4b", 0.5, 0, 0.477], ["F", "4c", 0.1934, 0.25, 0.8109]], "relaxed_in": "r²SCAN+U+rVV10 (U = 1 eV on Cr)", "starting_structure": "a guess, made by putting other elements into another crystal's structure, and relaxing or resizing it with learned potentials"}, "values": {"band_gap_eV": 5.15, "gap_type": "indirect, but nearly direct", "valence_top_at": "zone-boundary point k = (0.5, 0, 1)", "conduction_bottom_at": "zone-boundary point k = (0, 0, 1)", "least_direct_gap_eV": 5.17, "least_direct_gap_at": "zone-boundary point k = (0, 0, 1)", "sizes_of_the_largest_moments_within_atomic_spheres_μB": {"Cr": 2.41}}, "ground_state": {"method": "r²SCAN+U+rVV10", "program": "dft", "energy_above_hull_meV_per_atom": 0, "band_gap_eV": 3.36, "magnetic_order": "antiferromagnetic"}, "run_times": {"this_property": ["HSE06 single point with band energies (16 atoms, 36 k-points, bands at 5 k-points, spin-polarised): 30 s on 16 vCPUs (AMD EPYC)."]}}